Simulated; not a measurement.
{"formula": "C15H11NS", "space_group": "Cmc2_1", "property": "relaxed structure and formation energy", "method": {"name": "r²SCAN+rVV10", "program": "dft", "known_error": "On molecular and organic crystals with hydrogen in our tests, none with a Hubbard U, it put 14 formation energies 0.1 eV per atom below their measured enthalpies, and made volumes 5% too small, on average. Its competing phases and elements may have used any of our builds. Put on one zero, their energies agreed within 0.13 meV per atom in nine of ten, but about one magnetic run in fifty ended in another state."}, "notes": ["The hull is built from a list of measured and predicted phases of these elements, in the same method. Most of those were relaxed by a learned potential and then loosely by DFT, which in a few left the potential's cell as it was.", "The formation energy leaves out zero-point energy, which matters with so much hydrogen.", "The cohesive energy is relative to free atoms, and not to free molecules.", "An organic compound can lie far above the hull and still keep, since its bonds change only over high barriers.", "The groups are judged by their atoms' distances, and leave out bonds to metals.", "A label such as C1 counts that element's sites, in the structure's order.", "The formation energy is relative to graphite, H₂ molecules, N₂ molecules and orthorhombic S₈.", "Our list of phases has no other structure of this formula, so none was compared.", "In a crystal of molecules, the gap in r²SCAN+rVV10 was typically 35 to 45% narrower than by G₀W₀ in our tests."], "values": {"formation_energy_eV_per_atom": 0.105, "energy_above_hull_meV_per_atom": 261, "cohesive_energy_eV_per_atom": 5.22, "band_gap_eV": 2.53, "gap_is_direct": true, "least_direct_gap_eV": 2.53, "density_g_per_cm3": 1.43, "volume_Å3_per_atom": 9.86, "magnetic_order": "none", "covalent_groups_of_non_metals_per_formula_unit": {"C15H11NS": 1}, "dimensions_of_bonding": 0, "is_polar": true, "nearest_neighbours_Å": {"C–H": 1.08, "C–C": 1.21, "C–N": 1.35, "C–S": 1.76}, "neighbours": {"C1": "2 C at 1.21 and 1.45 Å (179° apart)", "C2": "1 C at 1.21 Å and 1 N at 1.35 Å (C–C–N 177°)", "C3": "3 H at 1.09 Å and 1 C at 1.45 Å", "C4": "2 C at 1.39 and 1.40 Å and 1 N at 1.42 Å", "C5": "2 C at 1.39 and 1.40 Å (120° apart) and 1 S at 1.76 Å", "C6, C7, C8 and C9": "1 H at 1.08 Å and 2 C at 1.39 Å (C–C–C 120°)", "H1, H2, H3, H4, H5 and H6": "1 C at 1.08 to 1.09 Å", "N": "3 C (1 at 1.35 and 2 at 1.42 Å)", "S": "2 C at 1.76 Å (100° apart)"}, "lowest_mixture_of_other_formulas": [{"formula": "C", "share_of_atoms": 0.473}, {"formula": "CH4", "space_group": "I-43m", "share_of_atoms": 0.312, "formation_energy_eV_per_atom": -0.258, "structure_is_from": "the Materials Project"}, {"formula": "(NH4)2S", "space_group": "Fm-3m", "share_of_atoms": 0.147, "formation_energy_eV_per_atom": -0.377, "structure_is_from": "OQMD"}, {"formula": "(NH4)2S5", "space_group": "P2_1/c", "share_of_atoms": 0.067, "formation_energy_eV_per_atom": -0.3, "structure_is_from": "the Materials Project"}], "energy_above_that_mixture_meV_per_atom": 261}, "structure": {"cell": {"a": 14.487, "b": 10.487, "c": 7.268}, "sites": [["C", "4a", 0, 0.0337, -0.0014], ["C", "4a", 0, 0.0814, 0.5], ["C", "4a", 0, 0.1719, 0.9932], ["C", "8b", 0.085, 0.2762, 0.5036], ["C", "8b", 0.0931, 0.3983, 0.4275], ["C", "8b", 0.1611, 0.2201, 0.588], ["C", "8b", 0.1776, 0.4616, 0.4342], ["C", "8b", 0.2459, 0.2823, 0.5896], ["C", "8b", 0.2543, 0.4026, 0.5114], ["H", "4a", 0, 0.2142, 0.1306], ["H", "8b", 0.0606, 0.208, 0.9199], ["H", "8b", 0.1535, 0.127, 0.6506], ["H", "8b", 0.1832, 0.4438, 0.8748], ["H", "8b", 0.1797, 0.0488, 0.0106], ["H", "8b", 0.1954, 0.2637, 0.1539], ["N", "4a", 0, 0.2097, 0.4912], ["S", "4a", 0, 0.4692, 0.3111]], "relaxed_in": "r²SCAN+rVV10", "before_relaxation": {"source": "a measured one from the Crystallography Open Database", "space_group": "Cmc2_1", "cell": {"a": 14.717, "b": 10.631, "c": 7.375}, "sites": [["C", "4a", 0, 0.0299, 0], ["C", "4a", 0, 0.0827, 0.4984], ["C", "4a", 0, 0.1672, 0.9995], ["C", "8b", 0.0838, 0.2763, 0.5006], ["C", "8b", 0.0917, 0.3967, 0.4253], ["C", "8b", 0.1583, 0.2216, 0.5872], ["C", "8b", 0.1746, 0.4604, 0.4348], ["C", "8b", 0.2415, 0.2842, 0.5918], ["C", "8b", 0.2498, 0.4033, 0.5143], ["H", "4a", 0, 0.2026, 0.1126], ["H", "8b", 0.0435, 0.2017, 0.9267], ["H", "8b", 0.1524, 0.1415, 0.643], ["H", "8b", 0.1797, 0.457, 0.8867], ["H", "8b", 0.1933, 0.0545, 0.0159], ["H", "8b", 0.2074, 0.2542, 0.1477], ["N", "4a", 0, 0.2101, 0.4855], ["S", "4a", 0, 0.4649, 0.3067]]}}, "measured": ["Measured at 93 K: a = 14.717 Å, b = 10.631 Å and c = 7.375 Å (Umezono and Okuno, Acta Crystallographica E, 2012; COD 2236148). The relaxed volume is 4.3% smaller. In the measured cell, the relaxed fractional coordinates put every atom but H within 0.08 Å of its measured place, and every H within 0.27 Å. A measured place of H is often rough, above all where it was found with X-rays, which hardly see H and put it too near the atom that it is bonded to."], "notes_on_the_results": {"notes": ["DFT reaches this structure both by itself and after a learned potential has taken the relaxation's first steps. No distortion of lower symmetry was looked for, except any that an order of spins or orbitals brings, so the crystal may be unstable against one.", "The strongest bonds, judged by their lengths, form separate C₁₅H₁₁NS groups, and the shortest contact between those is H–H at 2.14 Å. Between atoms other than H it is C–S at 3.39 Å.", "No moments survive from a start with parallel spins.", "The band gap is direct, at the zone-boundary point k = (1, 0, 0). Here k is in the reciprocal axes of the conventional cell."]}, "run_times": {"relaxation_and_ground_state": ["The learned potential PET-MAD, first guess at the structure, which DFT may not use (56 atoms): 27 s on 4 vCPUs (AMD EPYC).", "r²SCAN+rVV10 single point, 2 runs (56 atoms, 3×3×3 k-mesh, spin-polarised): 17 to 30 s each on 16 vCPUs.", "r²SCAN+rVV10 relaxation, 4 runs (56 atoms): from 17 s (16 k-points, 5 steps) to 40 s (3×3×3 k-mesh, 13 steps) on 16 vCPUs, summing to 99 s.", "r²SCAN+rVV10 single point with band energies, 3 runs (56 atoms, 24 k-points): from 16 s (bands at 18 k-points) to 21 s (bands at 46 k-points) on 16 vCPUs (AMD EPYC), summing to 56 s.", "Together these used 56 vCPU-minutes."]}}